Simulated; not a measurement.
{"formula": "K10O3I4", "space_group": "I4/mmm", "property": "Bader charges", "method": {"name": "r²SCAN+rVV10, with Bader's analysis of the density", "program": "our DFT code", "known_error": "In our tests on over 100 crystals, our DFT code's and VASP's mean charges of an element differed by 0.01 e in the median, and by about 0.3 e at most, in perchlorates, where our DFT code's match a calculation with all the electrons."}, "notes": ["A Bader charge is not an oxidation state: in a salt it's usually smaller, and in an alloy it also counts how the atoms share the space.", "Our own script averages the atoms' charges, and gives any maximum of the density on a bond between two like atoms of a non-metal or metalloid to those atoms.", "The values leave out spin–orbit coupling.", "The remaining notes are on the crystal's structure and ground state.", "The gap in r²SCAN+rVV10 is typically 20 to 30% too narrow, by our tests."], "structure": {"cell": {"a": 5.239, "c": 38.269}, "sites": [["K", "4c", 0, 0.5, 0], ["K", "4e", 0, 0, 0.0687], ["K", "4e", 0, 0, 0.2042], ["K", "8g", 0, 0.5, 0.1369], ["O", "2a", 0, 0, 0], ["O", "4e", 0, 0, 0.1377], ["I", "4e", 0, 0, 0.297], ["I", "4e", 0, 0, 0.4318]], "relaxed_in": "r²SCAN+rVV10", "starting_structure": "a calculated one from the Alexandria database"}, "values": {"mean_charges_e": {"K": 0.79, "O": -1.52, "I": -0.82}, "mean_basin_volumes_Å3": {"K": 22.0, "O": 21.5, "I": 59.4}}, "ground_state": {"method": "r²SCAN+rVV10", "program": "our DFT code", "energy_above_hull_meV_per_atom": 0, "magnetic_order": "none"}, "run_times": {"this_property": ["Our DFT code, r²SCAN+rVV10 single point with Bader charges (17 atoms, 81 k-points): 56 s on 4 vCPUs (Intel Xeon)."]}}